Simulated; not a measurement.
{"formula": "K3Na(SO3)2", "space_group": "P-3m1", "property": "relaxed structure and formation energy", "method": {"name": "r²SCAN", "program": "dft", "known_error": "On oxides and halides in our tests, it missed measured formation enthalpies by 0.07 eV per atom and volumes by 1% on average. Its competing phases and elements may have used any of our builds. Put on one zero, their energies agreed within 0.13 meV per atom in nine of ten, but about one magnetic run in fifty ended in another state."}, "notes": ["A learned potential took the relaxation's first steps, and DFT finished it. No distortion of lower symmetry was looked for, except any that an order of spins or orbitals brings, so the crystal may be unstable against one.", "The hull is built from a list of measured and predicted phases of these elements, in the same method. Most of those were relaxed by a learned potential and then loosely by DFT, which in a few left the potential's cell as it was.", "A label such as K1 counts that element's sites, in the structure's order.", "The formation energy is relative to bcc K, bcc Na, orthorhombic S₈ and O₂ molecules.", "Our list of phases has no other structure of this formula, so none was compared.", "The gap in r²SCAN is typically 20 to 30% too narrow, by our tests."], "structure": {"cell": {"a": 5.721, "c": 6.859}, "sites": [["K", "1a", 0, 0, 0], ["K", "2d", "1/3", "2/3", 0.3306], ["Na", "1b", 0, 0, 0.5], ["S", "2d", "1/3", "2/3", 0.8018], ["O", "6i", 0.1917, 0.8083, 0.7127]], "relaxed_in": "r²SCAN", "before_relaxation": {"source": "a calculated one from the Alexandria database", "space_group": "P-3m1", "cell": {"a": 5.825, "c": 6.99}, "sites": [["K", "1a", 0, 0, 0], ["K", "2d", "1/3", "2/3", 0.329], ["Na", "1b", 0, 0, 0.5], ["S", "2d", "1/3", "2/3", 0.8021], ["O", "6i", 0.1927, 0.8073, 0.7145]]}}, "values": {"formation_energy_eV_per_atom": -1.869, "energy_above_hull_meV_per_atom": 81, "cohesive_energy_eV_per_atom": 4.08, "band_gap_eV": 5.18, "gap_is_direct": false, "least_direct_gap_eV": 5.34, "density_g_per_cm3": 2.57, "volume_Å3_per_atom": 16.2, "magnetic_order": "none", "dimensions_of_bonding": 3, "is_polar": false, "nearest_neighbours_Å": {"S–O": 1.53, "Na–O": 2.39, "K–O": 2.74}, "neighbours": {"K1": "6 O at 2.74 Å", "K2": "9 O (6 at 2.89 and 3 at 2.97 Å), 5 S (1 at 3.23, 3 at 3.43 and 1 at 3.63 Å) and 3 Na at 3.50 Å", "Na": "6 O at 2.39 Å [NaO₆ octahedron, angles 87 to 93°]", "S": "3 O at 1.53 Å and 8 K at 3.23 to 3.63 Å", "O": "1 S at 1.53 Å, 1 Na at 2.39 Å and 4 K (1 at 2.74, 2 at 2.89 and 1 at 2.97 Å)"}, "shortest_distances_of_other_pairs_Å": {"K–Na": 3.43}, "lowest_mixture_of_other_formulas": [{"formula": "K2SO4", "space_group": "Pnma", "share_of_atoms": 0.875, "formation_energy_eV_per_atom": -2.047, "structure_is_from": "the Materials Project"}, {"formula": "Na2S", "space_group": "Fm-3m", "share_of_atoms": 0.125, "formation_energy_eV_per_atom": -1.274, "structure_is_from": "the Materials Project"}], "energy_above_that_mixture_meV_per_atom": 81}, "notes_on_the_results": {"notes": ["Through its 6 O, Na shares corners with 6 S. Through its 3 O, S shares corners with 3 Na. That count leaves out K.", "No moments survive from a start with parallel spins.", "The band gap is indirect, from Γ to K. The least direct gap lies at A."]}, "run_times": {"relaxation_and_ground_state": ["The learned potential PET-MAD, first guess at the structure, which DFT may not use (12 atoms): 11 s on 4 vCPUs (Intel Xeon).", "r²SCAN single point, 2 runs (12 atoms): 15 s (4×4×4 k-mesh, spin-polarised) and 16 s (243 k-points) on 4 vCPUs (Intel Xeon).", "r²SCAN relaxation (12 atoms, 4×4×4 k-mesh, 5 steps): 20 s on 4 vCPUs (Intel Xeon).", "r²SCAN single point with band energies, 2 runs (12 atoms, 4×4×4 k-mesh): 8 s (bands at 10 k-points) and 11 s (bands at 39 k-points) on 4 vCPUs (Intel Xeon).", "Together these used 5.4 vCPU-minutes."]}}